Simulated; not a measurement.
{"formula": "Nb2FeRuSb2", "space_group": "Pm", "property": "effective masses", "method": {"name": "r²SCAN without spin–orbit coupling or phonons, as the bare bands' conductivity masses, averaged over each edge's carriers at 300 K", "program": "The DFT code and BoltzTraP2 26.3.1", "known_error": "We have no test on the edges of a gap that may lie between d levels, whose masses depend strongly on the functional."}, "notes": ["A carrier's mass is the harmonic mean over directions.", "The distance to the next band is the least at one k-point, among the states within 0.1 eV of the edge.", "The remaining notes are on the crystal's structure and ground state.", "r²SCAN puts the magnetic metals Cr, Fe and Co too low in energy beside many of their compounds, so one that has been made can seem unstable, most of all where that element is among its competing phases."], "caution": "Some of these results are doubtful; see the notes after them.", "values": {"electron_mass_mₑ": 0.34, "electron_density_of_states_mass_mₑ": 0.67, "effective_density_of_conduction_states_at_300_K_per_cm3": 1.4e+19, "conduction_bottom_at": "Γ", "distance_to_the_next_conduction_band_eV": 0.0, "hole_mass_mₑ": 0.94, "hole_masses_by_direction_mₑ": {"at 22° from the normal to the bc plane": 0.82, "along b": 0.94, "at 3° from [10−1]": 1.1}, "hole_density_of_states_mass_mₑ": 1.3, "effective_density_of_valence_states_at_300_K_per_cm3": 3.6e+19, "valence_top_at": "Γ", "distance_to_the_next_valence_band_eV": 0.02}, "structure": {"cell": {"a": 7.414, "b": 4.271, "c": 14.187, "beta": 99.87}, "sites": [["Nb", "1a", 0, 0, 0], ["Nb", "1a", 0.2429, 0, 0.7509], ["Nb", "1a", 0.4916, 0, 0.5025], ["Nb", "1a", 0.7459, 0, 0.2431], ["Nb", "1b", 0.0042, 0.5, 0.5035], ["Nb", "1b", 0.2452, 0.5, 0.2435], ["Nb", "1b", 0.4999, 0.5, 0.0033], ["Nb", "1b", 0.757, 0.5, 0.7548], ["Fe", "1a", 0.1857, 0, 0.5649], ["Fe", "1a", 0.6863, 0, 0.0624], ["Fe", "1a", 0.9395, 0, 0.8155], ["Fe", "1b", 0.1859, 0.5, 0.061], ["Ru", "1a", 0.4324, 0, 0.3092], ["Ru", "1b", 0.4364, 0.5, 0.8149], ["Ru", "1b", 0.6864, 0.5, 0.5661], ["Ru", "1b", 0.9355, 0.5, 0.3096], ["Sb", "1a", 0.1233, 0, 0.3799], ["Sb", "1a", 0.3708, 0, 0.1189], ["Sb", "1a", 0.6331, 0, 0.879], ["Sb", "1a", 0.8816, 0, 0.6299], ["Sb", "1b", 0.1191, 0.5, 0.878], ["Sb", "1b", 0.3658, 0.5, 0.6254], ["Sb", "1b", 0.6234, 0.5, 0.3759], ["Sb", "1b", 0.8724, 0.5, 0.1187]], "relaxed_in": "r²SCAN", "starting_structure": "a calculated one from the Open Quantum Materials Database"}, "ground_state": {"method": "r²SCAN", "program": "dft", "energy_above_hull_meV_per_atom": 15, "magnetic_order": "none"}, "notes_on_the_results": {"notes": ["The gap of these bands, 0.53 eV, is well under HSE06's with spin–orbit coupling, 1.02, but HSE06 can overstate the gaps of such compounds, so either may be the nearer.", "The remaining notes are on the crystal's structure and ground state.", "Without spin–orbit coupling, a narrow gap in r²SCAN of a compound of Sb, Te, Hg or Tl can be too wide as well as too narrow."]}, "run_times": {"this_property": ["r²SCAN single point with band energies, 6 runs (24 atoms, 60 k-points): from 24 s (bands at 39 k-points) to 3.2 min (bands at 320 k-points) on 16 vCPUs (AMD EPYC), summing to 13 min.", "BoltzTraP2, band interpolation and Boltzmann transport (24 atoms, 11 bands, 748 irreducible k-points): 28 s on 4 vCPUs (Intel Xeon).", "Together these used 3.4 vCPU-hours."]}}